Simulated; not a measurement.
{"step": "CH3NH2* → CH2NH2* + H*", "face": "Ni(111)", "about": "Part of a network of reactions for the thermal atomic layer deposition of Ni on itself. The slab was cut from the crystal at rev-vdW-DF2's lattice (a = 3.497 Å), and is 6.1 Å thick, with its lowest 50% of atoms held. It's a magnet in rev-vdW-DF2, with up to 0.7 μB on an atom, and the learned potentials that proposed its structures take no spin. In rev-vdW-DF2's tests of this slab with Cl, CO and an adatom, a finer k-mesh than the energies' moved an energy of adsorption by up to 0.01 eV (0.8%), a wider cell (where the site was the same) by 0.007 eV (0.4%), and more held layers by 0.01 eV (0.6%), where the percentages are of those energies' mean size. r²SCAN+rVV10 makes the clean slab a stronger magnet than rev-vdW-DF2 does (0.81 μB an atom against 0.65), and can stand apart on it: counted from CH₄ and H₂, it puts a C atom 0.48 eV higher, against at most 0.13 on the pure metals without spin.", "method": "Plane-wave PAW DFT in our DFT code. rev-vdW-DF2 made the structures and vibrations, from starts that learned potentials proposed, and r²SCAN+rVV10, optB88-vdW and RPBE are single points on those structures. optB88-vdW is close kin to rev-vdW-DF2, so their agreement shows little, and RPBE has no dispersion, so it binds large fragments too weakly. A star marks what is adsorbed. Each fragment is alone in its cell on a clean face, where a film that grows is crowded and rough. Energies are electronic, with no zero-point energy unless they say so. The slab is Ni64, with its lowest 32 atoms held, in a cell of 0.85 nm² by 22.5 Å, with a dipole correction. Its k-mesh is 2×2 shifted for structures and 3×3 shifted for energies, which are extrapolated from a Gaussian smearing of 0.2 eV. Each energy had a search for lower electronic states. rev-vdW-DF2's also tested for a magnet, and the other methods have spin only where it found one. Wavenumbers are with the slab held still, so by the reduced mass the stretch of a bond to one of its atoms is too low, by up to about half where that atom is much the lighter. Reactants and products are each at their lowest found, and apart, from runs that aren't among those timed here. Free molecules and solids were relaxed in rev-vdW-DF2 too, in cells and meshes of their own, and each method has one cutoff for them and the slab. Atoms count as bonded within 1.22 times the sum of their covalent radii plus 0.1 Å, and hollows of different stacking aren't told apart.", "search": "The learned potential PET-MAD began 18 scans and 40 guesses with the bonds half made, and refined the lowest, which it also tried at 24 other places. Another learned potential climbed from 32 copies of the lowest tops. DFT tried 1 of the lowest paths, and a lower one may exist. Moves between sites and conformers are taken to be faster than the step. One calculator jumped between all these structures, which is the likely cause of any warning on its trajectory's energy.", "known_errors": ["Against 15 barriers of small molecules on Ru, Rh, Ir and NiAl, derived from measurements (three are those of functionals that match molecular beams, one of them RPBE), the mean absolute error was 0.41 eV (46% of the mean size) in rev-vdW-DF2, 0.50 (55%) in r²SCAN+rVV10, 0.35 (39%) in optB88-vdW and 0.16 (18%) in RPBE. On average rev-vdW-DF2 put the 7 from the gas 0.56 eV (77%) too low, the 5 splittings on the surface 0.29 eV (31%) too low and the 3 recombinations 0.28 eV (22%) too high. In rev-vdW-DF2, 29 differences between them of over 0.2 eV (0.87 on average) were 58% off, and 86% had the right sign. So rev-vdW-DF2 missed our pass mark (0.2 eV and 25%, with differences under 50% off and 85% right in sign). RPBE met it. Trends between faces are barely tested. No measured case had a halogen, a precursor or a large ligand, or was on Mo or a silicide.", "A random 162 steps were searched again on PET-MAD alone, about three times as hard and from another seed. In rev-vdW-DF2 its top was over 0.1 eV lower (about 14% of a typical barrier) in 24, and that much higher in 11. Only 10 of the lower ones were converged saddles that lead to the products, and those were at most 0.5 eV lower.", "As a test of the program alone, VASP made r²SCAN+rVV10 single points on the same structures for 1099 steps of smaller fragments without spin. Its barriers differed from our DFT code's by a mean 0.004 eV (0.6% of their mean size), and by at most 0.03."], "outcome": "The top is a saddle that was converged on DFT's forces, with a negative curvature along its mode. DFT relaxations from its two sides gave the structures before and after it. Those could stop at 0.05 eV/Å, so either may be a shelf and no true minimum.", "top_above_the_reactants_eV": {"rev-vdW-DF2": 0.89, "r²SCAN+rVV10": 0.91, "optB88-vdW": 1.0, "RPBE": 1.16, "range": "0.27 eV, 27% of their mean size (0.11 eV without RPBE)"}, "top_above_the_free_molecule_eV": {"rev-vdW-DF2": -0.26, "r²SCAN+rVV10": -0.33, "optB88-vdW": -0.18, "RPBE": 0.7, "range": "1.03 eV, 280% of their mean size (0.15 eV without RPBE)", "signs": "differ, but only by RPBE's"}, "reaction_energy_eV": {"rev-vdW-DF2": 0.09, "r²SCAN+rVV10": 0.16, "optB88-vdW": 0.17, "RPBE": 0.38, "range": "0.29 eV, 145% of their mean size (0.08 eV without RPBE)", "signs": "agree"}, "rates": {"about": "By transition-state theory, at kT/h over the highest in free energy of the top and the two sides, with no tunnelling, diffusion or count of equivalent paths. Where two fragments meet, a constant is per site, and is to be multiplied by both coverages. The adsorbate's atoms vibrate harmonically on a rigid slab, with imaginary modes and those under 50 cm⁻¹ raised to that, which understates the entropy of what is loosely bound.", "°C": [200, 300, 400], "forward": {"rev-vdW-DF2_zero_point_change_to_the_top_eV": -0.18, "rev-vdW-DF2_prefactor_over_the_top_at_300_°C_per_s": "1.2e+12", "log10_rate_constant_per_s": {"rev-vdW-DF2": [4.4, 5.8, 6.8], "r²SCAN+rVV10": [4.2, 5.6, 6.6], "optB88-vdW": [3.3, 4.9, 6.0], "RPBE": [1.6, 3.5, 4.8], "range": [2.8, 2.3, 2.0], "range_without_RPBE": [1.1, 0.9, 0.8]}}, "backward": {"rev-vdW-DF2_zero_point_change_to_the_top_eV": -0.03, "rev-vdW-DF2_prefactor_over_the_top_at_300_°C_per_s": "8.9e+12", "log10_rate_constant_per_s": {"rev-vdW-DF2": [4.6, 6.1, 7.2], "r²SCAN+rVV10": [5.2, 6.6, 7.6], "optB88-vdW": [4.3, 5.9, 7.0], "RPBE": [4.9, 6.4, 7.4], "range": [0.9, 0.7, 0.6], "range_without_RPBE": [0.9, 0.7, 0.6]}}, "from_the_gas": {"about": "Of an ideal gas that is trapped at every collision, and then either leaves or takes this step, on 15 sites a nm².", "collisions_per_site_and_s_at_10_Pa": [14000.0, 13000.0, 12000.0], "log10_chance_per_collision": {"rev-vdW-DF2": [-0.9, -1.4, -1.7], "r²SCAN+rVV10": [-0.3, -0.8, -1.2], "optB88-vdW": [-1.6, -2.0, -2.3], "RPBE": [-11.0, -9.7, -8.8], "range": [10.7, 8.9, 7.6], "range_without_RPBE": [1.3, 1.2, 1.1]}}}, "in_rev-vdW-DF2": {"apart": {"CH3NH2*": "N to 1 Ni", "CH2NH2*": "C to 1 Ni; N to 1 Ni", "H*": "H to 3 Ni"}, "along_the_path": {"before": {"eV_against_the_top_on_the_structures_mesh": -0.88, "parting_C1–H4_Å": 1.1, "bonded": "N to 1 Ni"}, "top": {"eV_against_the_top_on_the_structures_mesh": 0.0, "parting_C1–H4_Å": 1.51, "bonded": "C to 1 Ni; H to 1 Ni; N to 1 Ni"}, "after": {"eV_against_the_top_on_the_structures_mesh": -0.78, "parting_C1–H4_Å": 2.75, "bonded": "C to 2 Ni; H to 3 Ni; N to 1 Ni"}}, "at_the_top": {"bonds_to_the_slab_Å": {"C1–Ni(s)": [2.1], "H4–Ni(s)": [1.56], "N5–Ni(s)": [2.01]}, "own_bonds_Å": {"C1–H2": 1.1, "C1–H3": 1.1, "C1–N5": 1.47, "N5–H6": 1.02, "N5–H7": 1.03}, "bader_charge_e": -0.01, "bader_charges_e": {"C1": 0.15, "H2": 0.04, "H3": 0.07, "H4": -0.05, "N5": -0.99, "H6": 0.38, "H7": 0.39}, "work_function_eV": {"clean": 5.33, "with_it": 4.06}, "d_band_centre_of_the_bonded_atoms_when_clean_eV": -1.46, "moment_of_the_cell_μB": {"clean": 41.45, "with_it": 40.68}, "largest_move_of_a_slab_atom_Å": 0.14, "wavenumbers_cm-1": "1003i 119 142 159 330 385 504 592 698 915 977 1007 1131 1259 1392 1552 1645 2959 3019 3331 3414", "structure_Å": "C1 0.00 0.00 2.15; H2 -0.76 -0.03 2.94; H3 0.65 0.87 2.31; H4 -1.15 -0.11 1.18; N5 0.79 -1.24 2.07; H6 0.30 -2.04 2.49; H7 1.71 -1.14 2.52; Ni(s) -0.19 0.55 0.14; Ni(s) 1.07 -1.61 0.12"}}, "notes": ["No barrier was sought between the gas and its adsorbed state."], "run_times": ["a search for a fragment's poses with the learned potential PET-MAD (71 atoms): 163 s on 16 vCPUs (AMD EPYC).", "a search for a step's saddles with the learned potential PET-MAD (71 atoms): 769 s on 16 vCPUs (AMD EPYC).", "rev-vdW-DF2 search for a saddle and its ends in our DFT code, with the learned potential PET-MAD choosing the steps (71 atoms): 1,272 s on 16 vCPUs (AMD EPYC).", "rev-vdW-DF2 relaxation of a slab in our DFT code (64 atoms): 78 s on 16 vCPUs (AMD EPYC).", "rev-vdW-DF2 single point on a slab in our DFT code, with a search for lower electronic states, 3 runs (64 to 71 atoms): 145 to 564 s each on 16 vCPUs (AMD EPYC, Intel Xeon).", "r²SCAN+rVV10 single point on a slab in our DFT code, with a search for lower electronic states, 2 runs (64 to 71 atoms): 550 to 554 s each on 16 vCPUs (AMD EPYC, Intel Xeon).", "optB88-vdW single point on a slab in our DFT code, with a search for lower electronic states, 2 runs (64 to 71 atoms): 158 to 266 s each on 16 vCPUs (AMD EPYC, Intel Xeon).", "RPBE single point on a slab in our DFT code, with a search for lower electronic states, 2 runs (64 to 71 atoms): 212 to 316 s each on 16 vCPUs (Intel Xeon).", "searches for saddles and their ends with a learned potential, and not DFT (71 atoms): 6 s on one shared H100.", "rev-vdW-DF2 force constants of an adsorbate by finite differences in our DFT code, 2 runs (71 atoms): 438 to 1,137 s each on 16 vCPUs (AMD EPYC, Intel Xeon)."]}